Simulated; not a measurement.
{"formula": "Ca2CdSb2", "space_group": "Cmc2_1", "property": "Bader charges", "method": {"name": "r²SCAN+rVV10, with Bader's analysis of the density", "program": "our DFT code", "known_error": "In our tests on over 100 crystals, our DFT code's and VASP's mean charges of an element differed by 0.01 e in the median, and by about 0.3 e at most, in perchlorates, where our DFT code's match a calculation with all the electrons."}, "notes": ["Sites are numbered by element in the order of the structure's list, and are given only where an element's atoms differ by 0.05 e or more.", "A Bader charge is not an oxidation state: in a salt it's usually smaller, and in an alloy it also counts how the atoms share the space.", "Our own script averages the atoms' charges, and gives any maximum of the density on a bond between two like atoms of a non-metal or metalloid to those atoms.", "The values leave out spin–orbit coupling.", "The remaining notes are on the crystal's structure and ground state.", "Without spin–orbit coupling, a narrow gap in r²SCAN+rVV10 of a compound of Sb, Te, Hg or Tl can be too wide as well as too narrow.", "With spin–orbit coupling a gap in r²SCAN+rVV10 is usually too narrow, so it needn't be nearer the real one than the gap without."], "structure": {"cell": {"a": 4.619, "b": 17.438, "c": 7.27}, "sites": [["Ca", "4a", 0, 0.0228, 0], ["Ca", "4a", 0, 0.1979, 0.3152], ["Cd", "4a", 0, 0.4017, 0.1719], ["Sb", "4a", 0, 0.1786, 0.7859], ["Sb", "4a", 0, 0.4327, 0.7797]], "relaxed_in": "r²SCAN+rVV10", "starting_structure": "a calculated one from the Open Quantum Materials Database"}, "values": {"mean_charges_e": {"Ca": 1.41, "Cd": 0.1, "Sb": -1.46}, "charges_of_unlike_sites_e": {"Ca1": 1.38, "Ca2": 1.44, "Sb1": -1.4, "Sb2": -1.53}, "mean_basin_volumes_Å3": {"Ca": 15.4, "Cd": 24.2, "Sb": 45.7}}, "ground_state": {"method": "r²SCAN+rVV10", "program": "our DFT code", "energy_above_hull_meV_per_atom": 0, "magnetic_order": "none"}, "run_times": {"this_property": ["Our DFT code, r²SCAN+rVV10 single point with Bader charges (10 atoms, 160 k-points): 79 s on 4 vCPUs (Intel Xeon)."]}}